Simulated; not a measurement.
{"formula": "Tl2Mn(SO4)2·6H2O", "space_group": "P2_1/c", "property": "magnetic ground state among collinear orders", "method": {"name": "r²SCAN+U+rVV10 (U = 1.7 eV on Mn)", "program": "dft", "known_error": "On oxides and halides with a U in our tests, it told rightly whether a magnet has a net moment or is an antiferromagnet in 158 of 184, missed measured ordered moments by 0.3 μB on average, and gave an order to 10 of 11 that really have none. Its competing phases and elements may have used any of our builds. Put on one zero, their energies agreed within 0.13 meV per atom in nine of ten, but about one magnetic run in fifty ended in another state."}, "notes": ["The moments are spins alone, and a site's is that within a sphere whose radius is about 0.4 of its atom's shortest bond.", "The values with spin–orbit coupling rest on a further run, with no atom moved and the spins started along c. All the others leave it out.", "In our tests on oxides of divalent Mn or Ni, the gap in r²SCAN with a U was mostly too narrow, by up to 1.8 eV.", "With spin–orbit coupling a gap in r²SCAN+U+rVV10 is usually too narrow, so it needn't be nearer the real one than the gap without."], "caution": "Some of these results are doubtful; see the notes after them.", "structure": {"cell": {"a": 6.144, "b": 12.361, "c": 9.17, "beta": 106.44}, "sites": [["Tl", "4e", 0.3549, 0.1528, 0.6433], ["Mn", "2a", 0, 0, 0], ["H", "4e", 0.007, 0.694, 0.6509], ["H", "4e", 0.0698, 0.6016, 0.7759], ["H", "4e", 0.0964, 0.1258, 0.2598], ["H", "4e", 0.328, 0.0936, 0.2277], ["H", "4e", 0.335, 0.6517, 0.5229], ["H", "4e", 0.3564, 0.5631, 0.4065], ["S", "4e", 0.2623, 0.6297, 0.087], ["O", "4e", 0.0284, 0.1192, 0.8269], ["O", "4e", 0.0469, 0.6724, 0.1087], ["O", "4e", 0.1692, 0.1136, 0.1789], ["O", "4e", 0.2156, 0.5607, 0.9503], ["O", "4e", 0.3175, 0.5736, 0.5021], ["O", "4e", 0.383, 0.5637, 0.2215], ["O", "4e", 0.4111, 0.7214, 0.0735]], "relaxed_in": "r²SCAN+U+rVV10 (U = 1.7 eV on Mn)", "starting_structure": "a calculated one from the Materials Project"}, "values": {"magnetic_order": "ferromagnetic", "kind_of_order_is_decided_in_this_method": false, "net_moment_μB_per_formula_unit": 5.0, "magnetisation_T": 0.17, "site_moments_μB": {"Mn": 4.27}, "with_spin_orbit": {"sizes_of_spin_moments_μB": {"Mn": 4.27}, "net_spin_moment_μB_per_formula_unit": 5.0}, "without_it_on_the_same_k_points": {"sizes_of_spin_moments_μB": {"Mn": 4.27}, "net_spin_moment_μB_per_formula_unit": 5.0}, "list_of_orders": [{"order": "spins opposed in none of the Mn–Mn pairs at 6.14 Å and all at 7.70 Å", "energy_meV_per_magnetic_atom": 0.0}, {"order": "spins opposed in none of the Mn–Mn pairs at 6.14 Å and half at 7.70 Å", "energy_meV_per_magnetic_atom": 0.0}, {"order": "parallel spins", "energy_meV_per_magnetic_atom": 0}, {"order": "spins opposed in all of the Mn–Mn pairs at 6.14 Å and all at 7.70 Å", "energy_meV_per_magnetic_atom": 0.1}]}, "ground_state": {"method": "r²SCAN+U+rVV10", "program": "dft", "energy_above_hull_meV_per_atom": 0}, "notes_on_the_results": {"notes": ["By their coarse meshes of k-points, the list's energies can be several meV off.", "The lowest orders that were compared lie within 1 meV per magnetic atom of each other, so in this method the crystal would order only below about 10 K, if at all, unless other pairs of spins couple more strongly.", "The crystal's strongest bonds, judged by their lengths, formed layers before its relaxation, and now form a three-dimensional network.", "The magnetic order is undecided, since the lowest states are too close to rank with confidence. One of them has opposed spins and no net moment, and the values are for another.", "This is the lowest state found from six collinear starts. The list's distances and energies, per Mn, are from rougher runs with fewer k-points, on the structure relaxed from parallel spins. With the full k-points, and relaxed only where that promised a gain, the best other state lies within 0.1 meV per Mn of it. The list leaves out further states, from +0.1 up.", "The ground state's band edges weren't searched for again with spin–orbit coupling, so its gap with that may be too wide."]}}